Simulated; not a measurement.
{"formula": "Ga2(HPO3)3", "space_group": "P6_3/m", "property": "orbital make-up of the electronic states", "method": {"name": "r²SCAN, with Löwdin's projections of the states", "program": "our DFT code", "known_error": "In our tests on 61 crystals, our DFT code and VASP agreed within 0.05 eV on a centre and 1 point on a share nine times in ten, but another choice of orbitals often changes a share by 10 to 60% of itself, and typically moves a centre by 0.1 eV, or by 0.3 for an early metal's d and 0.7 for a metal's p."}, "notes": ["Our DFT code projects the states on free atoms' orbitals, made orthogonal by Löwdin's method, and our own script averages over energy, so counts and shares are approximate.", "A shell's centre is the mean energy of the middle 80% of its filled states, over all its element's atoms, and its marks are the means around their 10% and 90% points. Its count includes its share of the bonds, so a formally empty shell has one too.", "What a shell has below the lowest energy that is counted, as in the 2s bands of N, O and F, is left out, so its count can be short.", "Energies are from the valence-band top, and states are counted down to −12 eV, or −17 for Ga 4s. A shell may have gaps between its marks, so its centre is a mean and needn't be a level. Weight in a distant band can pull a mark far out, and the centre too.", "The shares of the highest filled and the lowest empty state are means over any states that are degenerate with them. Those within 0.3 eV can differ, since a flatter band nearby can outweigh that state.", "The remaining notes are on the crystal's structure and ground state.", "The gap in r²SCAN is typically 20 to 30% too narrow, by our tests."], "caution": "Some of these results are doubtful; see the notes after them.", "structure": {"cell": {"a": 7.942, "c": 7.253}, "sites": [["Ga", "4f", "1/3", "2/3", 0.0504], ["H", "6h", 0.0262, 0.1829, 0.25], ["P", "6h", 0.3568, 0.0475, 0.25], ["O", "6h", 0.1297, 0.5188, 0.25], ["O", "12i", 0.1642, 0.7317, 0.5739]], "relaxed_in": "r²SCAN", "starting_structure": "a measured one from the Crystallography Open Database"}, "values": {"filled_shells": {"Ga 4s": {"electrons_per_atom": 0.5, "centre_eV": -6.93, "lower_mark_eV": -9.4, "upper_mark_eV": -2.9}, "Ga 4p": {"electrons_per_atom": 0.8, "centre_eV": -4.68, "lower_mark_eV": -7.9, "upper_mark_eV": -1.8}, "H 1s": {"electrons_per_atom": 1.0, "centre_eV": -3.45, "lower_mark_eV": -7.9, "upper_mark_eV": -0.5}, "P 3p": {"electrons_per_atom": 1.5, "centre_eV": -4.9, "lower_mark_eV": -7.0, "upper_mark_eV": -2.6}, "O 2p": {"electrons_per_atom": 5.0, "centre_eV": -2.39, "lower_mark_eV": -6.4, "upper_mark_eV": -0.4}}, "shares_within_0.3_eV_of_the_valence_band_top_percent": {"O 2p": 95, "H 1s": 2, "the rest": 2}, "shares_within_0.3_eV_of_the_conduction_band_bottom_percent": {"Ga 4s": 35, "H 1s": 10, "P 3p": 9, "O 2p": 8, "Ga 4p": 2, "the rest": 36}, "shares_of_the_highest_filled_state_percent": {"O 2p": 98, "the rest": 1}, "shares_of_the_lowest_empty_state_percent": {"Ga 4s": 36, "H 1s": 14, "O 2p": 8, "P 3p": 1, "the rest": 41}}, "ground_state": {"method": "r²SCAN", "program": "our DFT code", "energy_above_hull_meV_per_atom": 0, "magnetic_order": "none"}, "notes_on_the_results": {"notes": ["The rest of the states lies in shells that aren't named, such as most elements' outer s, or in no orbital, as between the atoms. At the lowest empty state it is so large that the named shells are a poor description."]}, "run_times": {"this_property": ["Our DFT code, r²SCAN single point with density of states (34 atoms, 4×4×4 k-mesh, 8×8×8 k-mesh for the density of states): 31 s on 16 vCPUs (AMD EPYC)."]}}